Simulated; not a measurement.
{"formula": "CaAl2SiN4", "space_group": "Pmn2_1", "property": "dielectric response", "method": {"name": "r²SCAN perturbation theory, at 0 K", "program": "dft", "known_error": "In our tests against measurements, in r²SCAN, electronic permittivities of main-group and closed-shell compounds were typically 4% too high (65 crystals), and static ones under 20 were 4% off (85, mostly measured at room temperature)."}, "notes": ["The indices and the reflectance, at normal incidence, hold well below the gap and above the vibrations, and the polarisability is by Clausius and Mossotti's relation. A single permittivity is a mean over directions, and the single index and the reflectance follow from the mean electronic permittivity. The principal indices are listed lowest first, and the birefringence is their spread.", "Tensors have x along a and y in the plane of a and b, and a Born tensor is that of the atom at its site's listed position, with a row for each direction of the field. An element's sites are numbered in the structure's order.", "The listed frequencies are harmonic, at Γ and transverse, with each degenerate set given once. Stability away from Γ wasn't calculated.", "The static permittivity is for a cell that keeps its shape, so it leaves out any part from a piezoelectric strain.", "The remaining notes are on the crystal's structure and ground state.", "The gap in r²SCAN is typically 20 to 30% too narrow, by our tests."], "caution": "Some of these results are doubtful; see the notes after them.", "values": {"static_permittivity": 9.31, "electronic_permittivity": 4.43, "ionic_permittivity": 4.89, "refractive_index": 2.1, "principal_refractive_indices": [2.09, 2.104, 2.117], "birefringence": 0.027, "reflectance_below_the_gap": 0.126, "electronic_polarisability_Å3_per_formula_unit": 11.6, "static_permittivity_tensor": [[9.31, 0, 0], [0, 9.35, 0], [0, 0, 9.29]], "electronic_permittivity_tensor": [[4.48, 0, 0], [0, 4.43, 0], [0, 0, 4.37]], "born_charges_e": [{"site": "Ca", "mean": 2.3, "tensor": [[2.27, 0, 0], [0, 2.35, -0.06], [0, -0.05, 2.28]]}, {"site": "Al", "mean": 2.64, "tensor": [[2.81, 0, 0.04], [0.05, 2.46, 0.08], [0.13, 0.03, 2.64]]}, {"site": "Si", "mean": 3.01, "tensor": [[2.79, 0, 0], [0, 3.22, -0.12], [0, -0.15, 3.03]]}, {"site": "N1", "mean": -2.65, "tensor": [[-2.57, 0, 0], [0, -3.15, -0.11], [0, -0.06, -2.23]]}, {"site": "N2", "mean": -2.62, "tensor": [[-2.62, 0, 0], [0, -2.25, -0.24], [0, -0.14, -2.98]]}, {"site": "N3", "mean": -2.66, "tensor": [[-2.74, 0.34, -0.34], [0.29, -2.55, 0], [-0.33, 0.04, -2.69]]}], "infrared_active_frequencies_cm-1": [179, 203, 262, 263, 267, 303, 316, 330, 382, 393, 416, 428, 445, 453, 467, 501, 504, 521, 538, 538, 576, 593, 605, 610, 660, 677, 685, 705, 736, 754, 793, 809, 850, 867, 921], "permittivity_that_each_adds": [0.01, 0.01, 0.07, 0.37, 0.27, 0.01, 0.11, 0.02, 0.03, 0.0, 0.17, 0.0, 0.02, 0.51, 0.38, 0.0, 0.15, 0.1, 0.0, 0.07, 0.01, 0.38, 0.18, 0.19, 0.47, 0.04, 0.39, 0.34, 0.06, 0.03, 0.14, 0.0, 0.21, 0.06, 0.07], "other_optical_frequencies_cm-1": [181, 234, 316, 378, 414, 497, 544, 682, 705, 873], "highest_polar_longitudinal_frequency_cm-1": 971}, "structure": {"cell": {"a": 6.695, "b": 5.359, "c": 5.097}, "sites": [["Ca", "2a", 0, 0.17, 0], ["Al", "4b", 0.2487, 0.3364, 0.4801], ["Si", "2a", 0, 0.8059, 0.4777], ["N", "2a", 0, 0.1369, 0.5259], ["N", "2a", 0, 0.7546, 0.1369], ["N", "4b", 0.2034, 0.656, 0.6167]], "relaxed_in": "r²SCAN", "starting_structure": "a calculated one from the Alexandria database"}, "ground_state": {"method": "r²SCAN", "program": "dft", "energy_above_hull_meV_per_atom": 91, "magnetic_order": "none"}, "notes_on_the_results": {"notes": ["The k-mesh may be coarse for the vibrations. It wasn't refined further, since a small error in their forces would change the static permittivity by under 4%.", "Of the 4.89 that the ions add to the mean permittivity, 0.51 comes from the vibration at 453 cm⁻¹ (kinetic energy 37% N, 37% Al, 16% Ca and 11% Si) and 0.47 from that at 660 cm⁻¹ (72% N, 17% Si and 11% Al). The lowest vibration that adds 0.1 or more is at 263 cm⁻¹ (73% Ca, 11% N and 10% Al), and adds 0.37. The polar vibrations' mean frequency, weighted by what each adds and taken over inverse squares, is 457 cm⁻¹. That leaves out those under 263 cm⁻¹, which together add only 0.09.", "The lowest optical vibration's kinetic energy is 71% Ca, 14% N and 14% Al, and the highest one's 84% N and 11% Si."]}, "run_times": {"this_property": ["r²SCAN DFPT Γ-point phonons, permittivity and Born charges with their ground state (16 atoms, 54 k-points, further k-points of its own for the field's response): 33 s on 16 vCPUs (Intel Xeon)."]}}